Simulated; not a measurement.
{"formula": "K2BeF4", "space_group": "Pnma", "property": "spin–orbit splittings at the band edges", "method": {"name": "r²SCAN with spin–orbit coupling", "program": "dft", "known_error": "In our tests on 11 semiconductors with no atom heavier than tellurium, r²SCAN's split-off energies were typically 5% under the measured ones (in Carrier and Wei, arXiv:cond-mat/0403409), while its gaps are usually too narrow, and its spin splittings have had only one test against measurement (Sakano et al., arXiv:1205.3005)."}, "notes": ["The bands, and so the gap, were made self-consistent with spin–orbit coupling, with no atom moved.", "The crystal has an inversion, which with time reversal keeps every level twofold, so no band's spins are split.", "The remaining notes are on the crystal's structure and ground state.", "The gap of a halide in r²SCAN is typically 25 to 35% too narrow, by our tests."], "caution": "The crystal's structure or ground state is in some doubt; see the notes after the results.", "values": {"r²SCAN_gap_without_the_coupling_eV": 8.12, "r²SCAN_gap_with_the_coupling_eV": 8.12, "valence_top_at": "Γ", "conduction_bottom_at": "Γ", "valence_spin_splitting_meV": 0, "valence_spin_splitting_coefficient_α_eV_Å": 0, "conduction_spin_splitting_meV": 0, "conduction_spin_splitting_coefficient_α_eV_Å": 0}, "structure": {"cell": {"a": 7.285, "b": 5.614, "c": 9.803}, "sites": [["K", "4c", 0.0143, 0.25, 0.1907], ["K", "4c", 0.3425, 0.25, 0.9076], ["Be", "4c", 0.2657, 0.25, 0.5799], ["F", "4c", 0.1919, 0.25, 0.4308], ["F", "4c", 0.4772, 0.25, 0.5856], ["F", "8d", 0.1893, 0.0252, 0.6517]], "relaxed_in": "r²SCAN", "starting_structure": "a calculated one from the Materials Project"}, "ground_state": {"method": "r²SCAN", "program": "dft", "energy_above_hull_meV_per_atom": 0, "magnetic_order": "none"}, "notes_on_the_results": {"notes": ["Without the coupling, neither edge is a threefold level that lies clear of the other bands, so no split-off energy is given.", "The remaining notes are on the crystal's structure and ground state.", "The crystal's relaxation began in space group Pna2_1 with 28 atoms in the primitive cell, and ended within 0.03 Å of the higher symmetry of space group Pnma.", "Learned potentials relaxed some other structures of this formula and put them higher, and DFT didn't calculate them, so one may still be lower."]}, "run_times": {"this_property": ["r²SCAN+SOC single point with band energies (28 atoms, 24 k-points, with a search for the band edges over many further k-points): 29 s on 16 vCPUs (AMD EPYC)."]}}